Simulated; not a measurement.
{"defect": "N in place of O", "place": "9.5 Å from the electrode's outer plane at interface 1, in the amorphous SiO₂", "stack": "amorphous SiO₂ between TaN(001) electrodes with 4.0 more O per nm²", "series": ["N in place of O, in a stack of amorphous SiO₂ between TaN(001) electrodes with 4.0 more O per nm², by its depth", "Impurities in place of O in the middle of the oxide, in a stack of amorphous SiO₂ between TaN(001) electrodes with 4.0 more O per nm², by the element", "N in place of O in the middle of the oxide, for amorphous SiO₂ between electrodes, by the electrode"], "model": "The clean cell has 281 atoms and an area of 126 Å², with sides of 11.2 and 11.2 Å. It repeats the electrode and the oxide with no vacuum, so it's a shorted capacitor with two interfaces, whose outer planes of metal are 19.9 Å apart. The electrode is 5 atomic planes of stoichiometric rock-salt TaN(001). It has r²SCAN's lattice. The oxide has 5 O atoms beyond its formula for each interface. The learned potential PET-MAD melted the oxide and cooled it over 19 ps to its bulk's density, with springs that kept the electrode whole, the silica fully bonded and the layers from mixing. r²SCAN took the lowest of 3 such stacks, tried 28 local disturbances on it (none of the last round lowered it by over 0.06 eV), and relaxed its atoms and period. It is one model, and a real interface has many structures. A barrier comes from a straight line through the oxide's inner potentials, extended towards the metal, though in a glass they can bend. ", "method": "Plane-wave PAW DFT, with waves that fade out about a cutoff of 510 eV and end at 561, a shifted 2×2×1 k-mesh and 0.2 eV of Gaussian smearing, extrapolated to none. The meta-GGA r²SCAN and the screened hybrid HSE06 each relaxed all the atoms, and the meta-GGA LAK is a single point on r²SCAN's structures. Each functional's last run had a search for lower electronic states, and a free spin unless a note says otherwise. A hybrid gives the oxide the widest gap of these, and is the least suited to the metal. The learned potential PET-MAD relaxed 14 starts at this site. r²SCAN relaxed 1 of the resulting forms, and then the lowest with its ions moved as for a higher and a lower charge. HSE06 began from r²SCAN's lowest, from any near rival of another charge, and with those moves if a level lay near the Fermi level. Before r²SCAN's lowest form was chosen, another learned potential relaxed 64 distortions of the best so far, which gave no new form to try. The lattice is the clean stack's. Every formation energy includes r²SCAN's step to a 4×4×1 mesh, which is −0.01 eV. The oxide's band edges are its bulk's in the same functional, lined up by the potential at its inner atoms. A glass's lie in the tails of its bands. The cell is neutral, so any charge on the defect comes from the electrodes, whose Fermi level sets it. Every value is for this cell's 8.0 × 10¹³ defects per cm², with no correction to a lone defect. Inside the oxide that density favours smaller charges, lowers a positive defect's levels and raises a negative one's. No value has vibrations or temperature.", "known_errors": "Against 10 measured barriers for electrons, in stacks with stoichiometric interfaces, HSE06 was 1.34 eV off on average (42% of their size), mostly too low. That failed our check, as it did no better between like cases than predicting no change. Against 8 measured barriers for electrons, in stacks with oxidised interfaces, HSE06 was 0.80 eV off on average (25% of their size), mostly too low. That failed our check, as it did no better between like cases than predicting no change. A defect's shift of the barrier had the measured sign in 9 of 9 cases in HSE06, as a median over sites, though 7 of those medians were under 0.1 eV. No formation energy or size of a shift was checked. Where this model's barriers differ from a real gate's, a defect inside the oxide can take another charge there, and its energy differs by about its charge times that. In r²SCAN, doubling the cell's area (at one k-point) lowered the formation energies of charged defects inside the oxide by 0.07 to 0.21 eV in HfO₂ (four cases, averaging 3.5% of their mean size) and by 0.4 to 0.5 eV in SiO₂ (three, 23%). It moved two in amorphous Al₂O₃ by −0.1 and +0.7 eV, the second of which had rebuilt the small cell's glass, and two at an interface by up to 0.06 eV. A harder search, from other random starts, agreed within 0.02 eV in 22 of 23 sampled cases, and lowered one O vacancy in a glass by 1.4 eV (23%). Both used only PET-MAD. Further starts from another learned potential lowered 5 of 50 cases by over 0.1 eV, by a median of 0.4 eV (19%) and up to 4.8, and the method says whether this case had those. No search annealed, so a lower form can still be missed, above all in a glass.", "notes": ["In HSE06, LAK and r²SCAN a level near it lies at the Fermi level and is partly filled, so its charge there isn't a whole one, and depends on the smearing and on this density of defects."], "conventions": "A formation energy exchanges atoms with N₂ molecules and O₂ molecules. Edges and peaks count from the Fermi level, and the near atoms' places from the defect, with z rising through the oxide from interface 1 to 2. The barrier runs from the Fermi level to the oxide's conduction edge, and HSE06's is for its own relaxed stack. The bands' shift fades towards a far electrode because the two are shorted. A peak is one in the density of Kohn–Sham states on the oxide's atoms near the defect, between −5 and +2.8 eV, and isn't a charge transition level. An orbital of both spins that lay wholly on those atoms would count as two states. The defect's charge state counts from the clean site, and is inferred from the count of electrons, the spin and the electrode's gain of Bader electrons, where those agree. Other charge states are given if they were found within 0.7 eV in r²SCAN, or 0.35 in HSE06. The electrode's gain is a tenth to four fifths of the charge, since the oxide's polarisation offsets part of it, and its outer layer can take part.", "the_site_in_the_clean_stack_in_r²SCAN": [{"atom": "O224", "bonds_angstrom": ["Si 1.60", "Si 1.60"], "bader_charge": -1.68}], "formation_energy_eV": {"HSE06": 5.25, "LAK": 4.86, "r²SCAN": 4.98}, "inferred_charge_state": {"HSE06": "not clear", "LAK": "not clear", "r²SCAN": "not clear"}, "electron_barrier_of_the_clean_interface_eV": {"HSE06": 3.38, "LAK": 2.73, "r²SCAN": 3.01}, "agreement_of_the_functionals": {"formation_energy": "the same sign in all, with a spread of 0.39 eV, or 8% of its mean size"}, "relaxed_structure": {"HSE06": {"bonds_angstrom": {"N282": {"Si234": 1.61, "Si202": 1.61}}, "largest_move_of_a_host_atom_angstrom": {"within 5 Å": 0.25, "beyond": 0.13}, "near_atoms_angstrom": {"N282": [0.0, 0.0, 0.0], "Si234": [-0.55, 1.46, -0.39], "Si202": [0.52, -1.38, -0.64], "O157": [1.01, -2.36, 0.59], "O230": [-2.13, 1.4, -0.87], "O189": [0.38, 2.21, -1.56], "O251": [1.91, -1.18, -1.6], "O176": [-0.55, 2.59, 0.83], "O228": [-0.65, -2.31, -1.43], "O152": [0.92, 1.09, 2.81], "Si184": [1.12, -2.27, 2.19], "O212": [-0.1, -1.52, 3.06], "Si182": [0.96, -0.34, 3.53], "O166": [2.19, -1.18, 2.86], "Si141": [3.5, -0.94, -1.53], "Si194": [0.43, 3.82, 1.13], "Si198": [-1.9, -3.29, -1.66]}}, "r²SCAN": {"bonds_angstrom": {"N282": {"Si234": 1.62, "Si202": 1.62}}, "largest_move_of_a_host_atom_angstrom": {"within 5 Å": 0.24, "beyond": 0.12}}}, "electrons": {"HSE06": {"oxide_edges_nearest_the_defect_in_the_clean_stack_eV": {"valence": -4.13, "conduction": 3.34}, "those_edges_as_the_layer_of_defects_shifts_them_eV": {"valence": -3.1, "conduction": 4.38}, "peaks_that_it_adds_in_that_gap": [{"eV": -0.73, "state": "filled", "states_on_the_near_atoms": 3.0, "mostly_on": ["N282"]}, {"eV": -0.17, "state": "at the Fermi level", "states_on_the_near_atoms": 1.0, "mostly_on": ["N282"]}], "bader_electrons_gained_by_the_electrode": -0.38, "bader_charges": {"N282": -2.25, "Si234": 3.29, "Si202": 3.29}, "their_changes_from_the_clean_stack": {"Si234": -0.04, "Si202": -0.06}, "spin_on_the_near_atoms_muB": 0.11, "shift_of_the_oxide's_bands_eV_by_distance_from_that_interface": {"4 Å": 0.25, "6 Å": 0.85, "10 Å": 1.01, "13 Å": 0.81, "16 Å": 0.27}}, "LAK": {"oxide_edges_nearest_the_defect_in_the_clean_stack_eV": {"valence": -3.52, "conduction": 2.7}, "those_edges_as_the_layer_of_defects_shifts_them_eV": {"valence": -2.62, "conduction": 3.6}, "peaks_that_it_adds_in_that_gap": [{"eV": -0.67, "state": "filled", "states_on_the_near_atoms": 2.9, "mostly_on": ["N282"]}, {"eV": -0.1, "state": "at the Fermi level", "states_on_the_near_atoms": 1.0, "mostly_on": ["N282"]}], "bader_electrons_gained_by_the_electrode": -0.32, "bader_charges": {"N282": -2.21, "Si234": 3.35, "Si202": 3.35}, "their_changes_from_the_clean_stack": {"Si234": -0.03, "Si202": -0.05}, "spin_on_the_near_atoms_muB": 0.23, "shift_of_the_oxide's_bands_eV_by_distance_from_that_interface": {"4 Å": 0.22, "6 Å": 0.73, "10 Å": 0.87, "13 Å": 0.7, "16 Å": 0.24}}, "r²SCAN": {"oxide_edges_nearest_the_defect_in_the_clean_stack_eV": {"valence": -3.38, "conduction": 2.98}, "those_edges_as_the_layer_of_defects_shifts_them_eV": {"valence": -2.54, "conduction": 3.82}, "peaks_that_it_adds_in_that_gap": [{"eV": -0.7, "state": "filled", "states_on_the_near_atoms": 2.9, "mostly_on": ["N282"]}, {"eV": -0.09, "state": "at the Fermi level", "states_on_the_near_atoms": 1.0, "mostly_on": ["N282"]}], "bader_electrons_gained_by_the_electrode": -0.31, "bader_charges": {"N282": -2.17, "Si234": 3.32, "Si202": 3.32}, "their_changes_from_the_clean_stack": {"Si234": -0.04, "Si202": -0.05}, "spin_on_the_near_atoms_muB": 0.26, "shift_of_the_oxide's_bands_eV_by_distance_from_that_interface": {"4 Å": 0.2, "6 Å": 0.68, "10 Å": 0.82, "13 Å": 0.65, "16 Å": 0.22}}}, "run_times": ["search of the defect's forms with the learned potential PET-MAD (281 atoms): 206 s on 16 vCPUs (AMD EPYC).", "relaxation with r²SCAN (281 atoms): 135 s on 16 vCPUs (AMD EPYC).", "single point with r²SCAN, 3 runs (281 atoms): 427 to 1,923 s each on 32 vCPUs (AMD EPYC, AMD EPYC 9755).", "relaxation with r²SCAN, 3 runs (281 atoms): 1,349 to 2,405 s each on 32 vCPUs (AMD EPYC 9755, Intel Xeon).", "relaxations with a learned potential, and not DFT (281 atoms): 12 s on one shared H100.", "single point with r²SCAN (281 atoms): 851 s on 60 vCPUs (AMD EPYC).", "single point with HSE06, 2 runs (281 atoms): 190 to 192 s each on one H200.", "relaxation with HSE06 (281 atoms): 74 s on one H200.", "relaxation with HSE06, 4 runs (281 atoms): 3,530 to 6,001 s each on 60 vCPUs (Intel Xeon).", "relaxation with HSE06 (281 atoms): 90 s on one H100.", "run in the DFT code that needed a larger machine (281 atoms): 1,281 s on 60 vCPUs (AMD EPYC).", "single point with HSE06 (281 atoms): 327 s on one H100.", "single point with LAK, 2 runs (281 atoms): 858 to 1,464 s each on 32 vCPUs (AMD EPYC, Intel Xeon)."]}